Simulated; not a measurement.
{"material": "amorphous Ta₅₁Ni₄₉", "nominal_atomic_percent": {"Ni": 49.0, "Ta": 51.0}, "how_its_cells_were_made": "The learned potential PET-MAD-S 1.6 cooled 6 melts of about 100 atoms (starting temperature 2100 to 2500 K) at 17 to 20 K/ps, with its pressure corrected to DFT's, to 45% of their starting temperature, and then to 300 K in a few ps. VASP, in r²SCAN at one k-point, without spin, then relaxed each glass's atoms and volume at 0 K. So fast a quench leaves more disorder than a real glass has, and the composition may really crystallise or unmix.", "cell": "Number 1 of 6. One cell's values scatter about the glass's.", "atoms_in_the_cell": {"Ni": 48, "Ta": 50}, "structure": {"method": "A learned potential's quench, relaxed in r²SCAN by VASP.", "cubic_cell_side_angstrom": 11.233, "positions_angstrom": {"Ni": [[2.67, 2.26, 5.0], [3.14, 0.59, 6.94], [8.87, 7.47, 9.47], [1.23, 9.45, 9.17], [9.44, 8.32, 0.51], [2.41, 2.08, 0.67], [4.77, 2.1, 0.12], [1.25, 3.92, 5.69], [7.79, 5.02, 0.83], [7.17, 10.82, 5.82], [5.87, 5.02, 7.72], [4.84, 8.55, 3.17], [9.6, 5.27, 8.42], [10.76, 5.56, 6.26], [0.61, 10.17, 4.2], [0.73, 2.54, 9.97], [4.34, 6.37, 4.44], [1.79, 9.57, 2.11], [11.16, 2.12, 1.08], [7.38, 7.31, 0.26], [0.47, 8.94, 0.25], [10.55, 1.22, 3.49], [7.45, 5.32, 9.73], [8.24, 0.31, 3.15], [2.88, 4.44, 3.66], [1.44, 0.67, 2.43], [6.49, 3.37, 6.03], [8.27, 10.42, 0.36], [8.68, 8.98, 7.17], [8.63, 4.49, 6.23], [7.5, 0.74, 9.75], [3.72, 4.11, 1.1], [6.28, 8.92, 7.46], [2.19, 2.86, 7.7], [10.9, 9.92, 6.94], [6.5, 5.79, 5.42], [5.28, 4.21, 3.85], [7.43, 2.87, 10.87], [2.87, 3.57, 10.09], [3.52, 5.14, 8.34], [5.34, 5.99, 0.52], [1.15, 2.95, 3.05], [4.72, 2.76, 7.93], [2.95, 5.93, 10.81], [6.6, 2.08, 3.53], [5.31, 11.17, 10.35], [0.12, 8.01, 5.28], [1.32, 6.98, 1.4]], "Ta": [[9.13, 6.82, 4.65], [4.02, 4.32, 6.02], [10.86, 8.25, 2.74], [3.89, 2.11, 2.77], [2.35, 7.33, 8.86], [5.05, 1.52, 5.42], [3.79, 10.99, 1.25], [3.32, 1.2, 9.46], [8.58, 1.86, 5.29], [10.49, 3.03, 7.42], [10.11, 9.81, 9.67], [7.81, 4.34, 3.85], [6.66, 0.79, 1.08], [5.7, 8.99, 0.78], [4.66, 9.94, 5.92], [1.15, 4.4, 0.86], [6.1, 3.64, 1.64], [8.92, 2.56, 1.96], [1.0, 4.82, 8.82], [8.07, 8.86, 2.52], [7.23, 9.43, 9.57], [11.0, 6.68, 10.63], [5.8, 10.83, 3.43], [10.4, 3.76, 4.31], [0.74, 0.57, 8.31], [4.46, 7.26, 6.79], [2.54, 8.2, 4.13], [0.4, 1.13, 5.67], [5.22, 4.21, 10.0], [4.08, 9.64, 8.83], [9.44, 10.02, 4.85], [10.8, 7.52, 7.77], [3.01, 8.57, 0.06], [10.32, 10.78, 1.7], [6.8, 8.34, 5.02], [9.77, 1.35, 10.27], [2.04, 9.28, 6.66], [9.13, 0.43, 7.58], [5.4, 7.15, 9.56], [1.2, 0.06, 11.05], [6.0, 0.62, 7.88], [2.96, 11.04, 4.17], [1.92, 6.31, 6.3], [6.5, 6.51, 2.75], [0.8, 5.85, 3.73], [9.81, 4.13, 10.57], [3.53, 6.36, 2.1], [7.67, 6.65, 7.45], [7.69, 3.08, 8.29], [9.74, 5.74, 1.99]]}}, "density": {"method": "The volume that VASP's r²SCAN gave after the learned potential's quench.", "known_error": "Against 31 measured amorphous metals it was 3% high on average, and its root-mean-square error in a change was 9%.", "g_per_cm3": 13.9}, "resistivity": {"method": "Calculated by the Kubo–Greenwood formula, in r²SCAN without spin, by our plane-wave PAW DFT code, at 500 eV on a shifted 3×3×3 mesh. The formula's delta function is broadened to a half-width of 0.1 eV at 1/e of its height. The conductivity is averaged over the axes. The structure is VASP's relaxed one, with no thermal motion, so the temperature enters only by the Fermi function. Spin–orbit coupling, localisation beyond the cell, and a real sample's impurities, voids and surfaces are left out.", "known_error": "It narrowly missed our bar on 93 measured amorphous metals with under 40% of Mn, Fe and Co. It was about 10% low on average, and the root-mean-square error of the logarithm was 26% (32% among films), against 53% for one constant. By a split made afterwards, the 71 that are based on transition metals give 21% against 28%, with 83% of clearly different pairs in the right order, where our bar is 85%. All ten that measure over 300 µΩ cm came out at 0.4 to 0.7 of that. Only one of the 93 held nitrogen, and none was a boride or phosphide of an early transition metal.", "at_300_k_microohm_cm": 165.0, "at_other_broadenings_microohm_cm": {"0.05 eV": 168.0, "0.2 eV": 163.0, "0.4 eV": 153.0}, "notes_on_the_results": {"cautions": ["Among the checked alloys that were calculated at 100 to 200 µΩ cm, one constant did as well as this method (22%), so a small difference from another such alloy may not be real."]}}, "density_of_states": {"method": "Our sums over the same levels, in r²SCAN without spin, by our plane-wave PAW DFT code, each broadened by exp(−x²/s²) with s = 0.15 eV, and counting both spins.", "known_error": "It wasn't checked against measurements. A measured Sommerfeld coefficient is larger than the bare one, by the electrons' coupling to vibrations and spins.", "at_the_fermi_level_per_ev_and_atom": 0.79}, "run_times": ["r²SCAN ground state and Kubo–Greenwood sums in our DFT code (98 atoms): 325 s on 16 vCPUs (AMD EPYC)."]}